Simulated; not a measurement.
{"formula": "VFe5Pt6", "space_group": "Cmmm", "property": "relaxed structure and formation energy", "method": {"name": "r²SCAN", "program": "our DFT code", "known_error": "On magnetic metals in our tests, it missed measured formation enthalpies by 0.08 eV per atom and volumes by 2% on average. Its competing phases and elements may have used any of our builds. Put on one zero, their energies agreed within 0.13 meV per atom in nine of ten, but about one magnetic run in fifty ended in another state."}, "notes": ["A learned potential took the relaxation's first steps, and DFT finished it. No distortion of lower symmetry was looked for, except any that an order of spins or orbitals brings, so the crystal may be unstable against one.", "The values with spin–orbit coupling rest on a further run, with no atom moved and the spins started along c. All the others leave it out. In our tests on six compounds, our DFT code and VASP differed by 0.01 eV per atom on average in the coupling's effect on the formation energy.", "The hull is built from a list of measured and predicted phases of these elements, in the same method. Most of those were relaxed by a learned potential and then loosely by DFT, which in a few left the potential's cell as it was.", "In our tests the cohesive energies of 22 transition metals missed by 0.4 eV per atom on average, and a compound carries its elements' errors in proportion.", "The states at the Fermi level are averaged over about 0.1 eV.", "A label such as Fe1 counts that element's sites, in the structure's order.", "The formation energy is relative to bcc V, ferromagnetic bcc Fe and fcc Pt.", "Our list of phases has no other structure of this formula, so none was compared.", "r²SCAN puts the magnetic metals Cr, Fe and Co too low in energy beside many of their compounds, so one that has been made can seem unstable, most of all where that element is among its competing phases. In our tests, the formation energies of CoSb, Co₂P, Zr₂Co, HfCo₂, FeGe, FeSi and Cr₃Si lay about 0.1 to 0.2 eV per atom above measured ones, but those of Pt's alloys with Cr or Fe (CrPt₃, FePt, FePt₃ and Fe₃Pt) lay about as far below.", "r²SCAN can give a metal moments that are too large, or that the real one lacks, and can choose the wrong order."], "values": {"formation_energy_eV_per_atom": -0.417, "energy_above_hull_meV_per_atom": 0, "cohesive_energy_eV_per_atom": 5.59, "band_gap_eV": 0.0, "states_at_fermi_level_per_eV_per_atom": 0.52, "unenhanced_sommerfeld_coefficient_mJ_per_K2_per_mol_of_atoms": 1.21, "density_g_per_cm3": 14.87, "volume_Å3_per_atom": 13.96, "magnetic_order": "ferrimagnetic", "kind_of_order_is_decided_in_this_method": true, "net_moment_μB_per_formula_unit": 15.57, "formation_energy_with_spin_orbit_eV_per_atom": -0.404, "band_gap_with_spin_orbit_eV": 0.0, "states_at_fermi_level_with_spin_orbit_per_eV_per_atom": 0.52, "dimensions_of_bonding": 3, "is_polar": false, "nearest_neighbours_Å": {"Fe–Pt": 2.68, "V–Pt": 2.68}, "neighbours": {"V": "8 Pt (4 at 2.68 and 4 at 2.69 Å) and 4 Fe at 2.71 Å [cuboctahedron]", "Fe1": "8 Pt at 2.70 Å and 4 Fe at 2.72 Å [cuboctahedron]", "Fe2": "8 Pt (6 at 2.68 and 2 at 2.70 Å), 2 V at 2.71 Å and 2 Fe at 2.74 Å [cuboctahedron]", "Fe3": "8 Pt (4 at 2.69 and 4 at 2.71 Å) and 4 Fe (2 at 2.72 and 2 at 2.73 Å) [cuboctahedron]", "Pt1": "6 Fe (2 at 2.68, 2 at 2.70 and 2 at 2.71 Å), 2 V at 2.68 Å and 4 Pt at 2.72 Å [cuboctahedron]", "Pt2": "7 Fe at 2.68 to 2.71 Å, 1 V at 2.69 Å and 4 Pt at 2.72 Å [cuboctahedron]"}, "shortest_distances_of_other_pairs_Å": {"V–V": 3.84}, "lowest_mixture_of_other_formulas": [{"formula": "FePt", "space_group": "P4/mmm", "share_of_atoms": 0.667, "formation_energy_eV_per_atom": -0.341, "structure_is_from": "the Materials Project"}, {"formula": "VFePt2", "space_group": "Pmmn", "share_of_atoms": 0.333, "formation_energy_eV_per_atom": -0.55, "structure_is_by_analogy": true}], "energy_above_that_mixture_meV_per_atom": -6}, "structure": {"cell": {"a": 3.836, "b": 11.591, "c": 7.537}, "sites": [["V", "2a", 0, 0, 0], ["Fe", "2d", 0, 0, 0.5], ["Fe", "4i", 0, 0.3347, 0], ["Fe", "4j", 0, 0.334, 0.5], ["Pt", "4l", 0, 0.5, 0.2477], ["Pt", "8n", 0, 0.1667, 0.2489]], "relaxed_in": "r²SCAN", "before_relaxation": {"source": "a calculated one from the Alexandria database", "space_group": "Cmmm", "cell": {"a": 3.85, "b": 11.57, "c": 7.581}, "sites": [["V", "2a", 0, 0, 0], ["Fe", "2d", 0, 0, 0.5], ["Fe", "4i", 0, 0.3338, 0], ["Fe", "4j", 0, 0.3345, 0.5], ["Pt", "4l", 0, 0.5, 0.2463], ["Pt", "8n", 0, 0.1667, 0.2498]]}}, "notes_on_the_results": {"notes": ["The relaxed crystal is itself among the listed phases, one from Alexandria."]}, "run_times": {"relaxation_and_ground_state": ["The learned potential PET-OMat, first guess at the structure, which DFT may not use (12 atoms): 9 s on 4 vCPUs (AMD EPYC).", "Our DFT code, r²SCAN single point (12 atoms, 48 k-points, spin-polarised): 40 s on 4 vCPUs (AMD EPYC).", "Our DFT code, r²SCAN relaxation, 2 runs (spin-polarised): 19 s (12 atoms, 240 k-points, 5 steps) and 54 s (24 atoms, 120 k-points, 6 steps) on 16 vCPUs (AMD EPYC).", "Our DFT code, r²SCAN single point (12 atoms, 300 k-points, light settings): 15 s on 4 vCPUs (AMD EPYC).", "Our DFT code, r²SCAN single point, 49 runs (spin-polarised): from 10 s (12 atoms, 300 k-points, light settings) to 89 s (24 atoms, 150 k-points, light settings) on 16 vCPUs, summing to 24 min.", "Our DFT code, r²SCAN single point with band energies (12 atoms, 540 k-points, bands at 204 k-points, spin-polarised): 46 s on 16 vCPUs (Intel Xeon).", "Our DFT code, r²SCAN single point with density of states (12 atoms, 108 k-points, 864-point k-mesh for the density of states, spin-polarised): 19 s on 16 vCPUs (AMD EPYC).", "Our DFT code, r²SCAN+SOC single point with density of states (12 atoms, 108 k-points, 864-point k-mesh for the density of states): 53 s on 16 vCPUs (AMD EPYC).", "Together these used 7.4 vCPU-hours."]}}